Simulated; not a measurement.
{"formula": "Ba5Au3", "space_group": "I4/mcm", "property": "electric field gradients and quadrupole couplings", "method": {"name": "r²SCAN", "program": "dft", "known_error": "In our tests on 74 crystals, 83 quadrupole couplings of various elements lay typically 10% from the measured ones, and within 25% four times in five, though small ones can be far off."}, "notes": ["The gradients are for atoms at rest. Vzz is the tensor's principal value of largest size. A coupling is the size of eQVzz/h, for the isotope's tabulated quadrupole moment Q (Stone, IAEA, INDC(NDS)-0833, 2021). A site's number counts its element's sites in the structure's order. The gradients are calculated with harder PAW data than usual, which can change the gradients at elements other than Au by about a tenth.", "Spin–orbit coupling is left out, which can move the gradients at and beside Au. In our tests it moved some heavy elements' by next to nothing, and Bi's in Bi₂Se₃ by over half."], "caution": "Some of these results are doubtful; see the notes after them.", "values": {"sites": {"Ba1": {"Vzz_1e21_V_per_m2": 6.0, "asymmetry": 0.0, "isotope": "137Ba", "quadrupole_coupling_size_MHz": 34.3, "highest_NQR_line_MHz": 17.1}, "Ba2": {"Vzz_1e21_V_per_m2": -1.5, "asymmetry": 0.45, "isotope": "137Ba", "quadrupole_coupling_size_MHz": 8.54, "highest_NQR_line_MHz": 4.42}}}, "structure": {"cell": {"a": 8.614, "c": 16.533}, "sites": [["Ba", "4c", 0, 0, 0], ["Ba", "16l", 0.1731, 0.6731, 0.1418], ["Au", "4a", 0, 0, 0.25], ["Au", "8h", 0.379, 0.879, 0]], "relaxed_in": "r²SCAN", "starting_structure": "a guess, made by putting other elements into another crystal's structure, and relaxing or resizing it with learned potentials"}, "ground_state": {"method": "r²SCAN", "program": "dft", "energy_above_hull_meV_per_atom": 34, "magnetic_order": "none"}, "notes_on_the_results": {"notes": ["By Löwdin's projections, Au1's d orbitals hold 9.73 electrons, and dxy + dx²−y² − (dxz + dyz)/2 − dz² is 0.00, with z along the axis of Vzz; Au2's d orbitals hold 9.69 electrons, and dxy + dx²−y² − (dxz + dyz)/2 − dz² is −0.01, with z along the axis of Vzz. These counts move charge from anions to cations, so they compare only between sites with like neighbours, and to about 0.03 electron. A positive imbalance makes Vzz more positive, but uneven p orbitals, which aren't counted, often outweigh it.", "At Ba1 and Ba2, a coarser mesh of k-points may change the gradient by up to a quarter, or by 0.04 × 10²¹ V/m² where it is small."]}, "run_times": {"this_property": ["r²SCAN single point with electric field gradients (16 atoms, 392 k-points, 800 eV cutoff): 87 s on 16 vCPUs (Intel Xeon).", "r²SCAN single point with electric field gradients (16 atoms, 147 k-points, 800 eV cutoff): 69 s on 4 vCPUs (AMD EPYC).", "r²SCAN single point (16 atoms, 147 k-points): 54 s on 4 vCPUs (Intel Xeon).", "Together these used 31 vCPU-minutes."]}}